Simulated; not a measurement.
{"material": "amorphous SiO₂/largely crystalline HfO₂ with an oxide layer of 50% Ba and 50% Li", "family": "dipole layers between amorphous silica and largely crystalline hafnia", "design": {"dopant": "Li", "codopant": "Ba", "share": 50}, "added_cations_1e14_per_cm2": {"Ba": 3.63, "Li": 3.63}, "method": "Learned potentials made this structure. NEP89 quenched the two films, and PET-MAD relaxed them, and then, with every mass set to 25 u, melted the middle of the stack at 5000 K, held it at 3200 K for 4.5 ps, cooled it to 1400 K in 9 ps and then to 100 K, and relaxed it. r²SCAN at 500 eV (PAW, Γ point, dipole correction) then relaxed it for up to 12 steps, towards 0.12 eV/Å. Atoms tagged 0 stayed where the potentials put them, and those tagged 2 moved as one body. The undoped stacks' and crystalline oxides' values were calculated beforehand in the DFT code, with the same PAW files. A threshold shift is the vacuum step of a blank, which is the same stack with a layer of HfO₂, less this stack's.", "check_against_measurements": "This method missed its check: for six elements, differences between mean shifts were 0.32 V off, where 0.25 was allowed and predicting no change gives 0.44. That supports a large change's direction, and not its size. The other quantities are unchecked. No measured shift was compared for Ba. No measured shift was compared for Li.", "limits": "There is no silicon channel, gate metal or fixed charge, and the layer was put at the interface by hand. The potentials have no explicit long-range electrostatics. PET-MAD's energies favour large dipoles more than r²SCAN's do, so it probably exaggerates differences between layers. The slab's free faces can set its gap. The melt's height is fixed by an assumed volume for each oxide, which the added thickness mostly repeats.", "note": "This is one small glass. Its step scatters from glass to glass by 0.6 to 1.2 V, depending on the layer, so only the mean of many is a prediction. A state's shares are as the DFT code divides it among the atoms, and another division would give other shares.", "zero_of_the_shifts": "The blank only adds HfO₂ to HfO₂, which should shift nothing, yet its vacuum step lies 0.26 ± 0.05 V from that of the stack with no layer, for an unknown cause. So the zero of these shifts is unsure by about that much, and those from the blank were mostly more negative than the measured ones.", "threshold_shift_of_all_cells_V": {"mean": -1.158, "standard_error": 0.077, "cells": 126, "mean_from_the_stack_with_no_layer": -0.893}, "r2SCAN": {"vacuum_step_hafnia_less_silica_eV": -0.677, "slab_gap_eV": 4.518, "highest_filled_state_shares": {"O": 0.91, "Si": 0.03, "Hf": 0.01, "Ba": 0.02, "Li": 0.03}, "lowest_empty_state_shares": {"O": 0.64, "Si": 0.27, "Hf": 0.06, "Ba": 0.02, "Li": 0.02}, "threshold_shift_V": -1.326, "largest_force_left_eV_per_angstrom": 0.074, "dopants": {"Ba": {"effective_coordination_number": 5.77, "oxygen_bond_angstrom": 2.67, "share_of_its_oxygens_on_Si": 0.68, "share_of_its_oxygens_on_Hf": 0.47}, "Li": {"effective_coordination_number": 2.91, "oxygen_bond_angstrom": 1.945, "share_of_its_oxygens_on_Si": 0.91, "share_of_its_oxygens_on_Hf": 0.18}}, "Si_O_Si_bridges": 42, "oxygens_on_one_Si": 13, "O_O_bonds": 0}, "structure_from_the_learned_potentials": {"cell_angstrom": [10.5, 10.5, 29.0], "elements": "O O Si O Si Si Si O O O O Si O O O O O O O Si O Si O Si O Si Si O O Si O Si O O O O O Si O O Si O Si Si O O Si O O O O Si Si O O O Si O Si O O O O O O O O Si O Si Si O Hf O O Hf O Hf O O Hf O Hf O O O O O Hf Hf O O Hf O O O O Hf O O Hf O O O O O O O Hf Hf O O O O Hf O Hf O Hf Hf O O Hf Hf Hf O O Hf O O Hf O Hf O O O O Hf O Hf O O O O Ba Ba O O O Li O Li Ba O Li Li O Ba", "tags": "01110001101101101001010101101101101111000100010111111011000110001001110122111111122221211221121121211211112212212122222112221121222221112211212111111111111111", "positions_angstrom": [[1.367, 3.552, 9.269], [0.326, 5.373, 10.755], [6.833, 4.894, 9.822], [3.28, 6.653, 18.015], [2.68, 0.043, 7.474], [1.785, 3.06, 7.773], [7.221, 2.867, 6.158], [3.757, 9.053, 13.57], [6.805, 9.477, 11.866], [1.906, 1.447, 7.706], [5.765, 0.956, 10.424], [3.488, 9.686, 12.163], [5.672, 4.278, 8.861], [3.672, 2.351, 15.291], [5.748, 7.274, 14.148], [3.459, 10.0, 8.82], [4.556, 5.102, 13.23], [0.466, 3.497, 6.848], [2.461, 7.602, 8.8], [0.152, 3.472, 13.29], [6.526, 1.433, 5.756], [10.388, 6.829, 16.195], [8.234, 2.994, 7.51], [7.077, 10.464, 10.648], [9.153, 5.465, 6.78], [5.526, 5.738, 14.452], [7.968, 2.491, 11.618], [6.089, 9.77, 6.99], [8.246, 1.137, 10.766], [5.236, 1.735, 11.71], [8.081, 5.749, 9.098], [0.539, 9.186, 11.267], [4.118, 0.756, 12.366], [5.876, 3.805, 6.371], [0.887, 2.398, 14.205], [0.517, 7.651, 11.895], [5.771, 5.615, 10.939], [1.55, 4.274, 10.721], [10.291, 7.312, 8.093], [7.688, 7.738, 7.568], [4.943, 3.433, 7.681], [4.721, 0.135, 16.287], [8.811, 6.591, 7.901], [9.366, 3.856, 6.628], [3.839, 0.305, 6.326], [4.053, 8.632, 10.968], [5.399, 0.698, 6.723], [3.011, 5.064, 10.952], [8.936, 6.114, 12.752], [7.002, 4.981, 14.317], [1.968, 9.903, 11.678], [10.493, 6.142, 12.165], [8.6, 5.351, 14.191], [5.242, 8.067, 8.78], [7.553, 3.74, 10.691], [9.412, 2.741, 12.272], [3.756, 8.474, 9.352], [8.5, 3.417, 5.238], [6.584, 8.789, 8.158], [4.586, 3.172, 11.436], [0.69, 5.141, 13.262], [1.533, 9.385, 7.177], [3.312, 3.668, 7.471], [7.314, 9.8, 9.207], [1.996, 0.255, 16.211], [0.505, 9.265, 9.57], [5.182, 1.82, 7.913], [3.392, 1.108, 16.25], [6.642, 2.096, 12.603], [4.476, 4.786, 11.633], [1.046, 8.33, 8.356], [9.986, 10.086, 12.008], [8.45, 9.672, 22.228], [4.952, 0.607, 23.755], [6.738, 6.614, 18.055], [1.397, 0.182, 18.333], [1.396, 9.413, 20.068], [5.002, 5.492, 18.28], [8.457, 9.408, 20.035], [4.981, 9.374, 20.099], [10.219, 2.761, 19.575], [10.197, 5.54, 21.946], [1.445, 4.42, 22.232], [3.2, 0.284, 21.943], [3.198, 5.531, 21.937], [10.267, 1.464, 17.968], [10.2, 0.289, 21.935], [6.782, 4.104, 18.026], [1.528, 5.385, 18.329], [6.699, 7.007, 23.328], [1.447, 0.606, 23.756], [9.01, 6.252, 15.486], [5.033, 0.117, 18.442], [1.445, 3.048, 23.706], [3.186, 4.149, 18.004], [10.172, 4.305, 18.239], [4.944, 3.049, 23.71], [8.405, 5.443, 18.516], [3.197, 3.005, 21.75], [9.308, 3.916, 14.348], [6.695, 2.76, 19.617], [8.446, 5.859, 23.762], [3.201, 9.405, 18.218], [1.527, 4.148, 20.062], [0.388, 8.164, 15.516], [1.527, 1.638, 19.765], [10.198, 8.262, 21.749], [6.698, 8.261, 21.745], [6.728, 8.036, 19.62], [10.199, 7.01, 23.334], [4.949, 5.858, 23.751], [4.969, 6.878, 19.811], [10.2, 3.013, 21.748], [8.384, 4.168, 20.106], [3.2, 7.004, 23.324], [3.199, 8.257, 21.741], [10.2, 1.756, 23.33], [6.7, 0.288, 21.938], [6.7, 1.754, 23.333], [3.234, 2.817, 19.606], [8.456, 1.675, 19.702], [8.45, 0.606, 23.756], [1.449, 9.671, 22.227], [3.199, 1.754, 23.334], [10.145, 8.145, 19.602], [4.955, 4.194, 19.968], [8.448, 8.301, 23.701], [3.197, 7.995, 19.633], [4.948, 8.299, 23.699], [8.451, 3.048, 23.703], [4.948, 4.416, 22.231], [6.7, 5.536, 21.94], [8.449, 4.423, 22.233], [3.324, 1.5, 17.896], [6.599, 1.443, 18.034], [8.488, 6.861, 19.926], [1.451, 8.3, 23.7], [4.95, 9.67, 22.227], [4.916, 1.622, 19.886], [8.455, 0.254, 18.104], [1.451, 5.858, 23.757], [8.225, 0.418, 16.131], [6.694, 3.009, 21.752], [1.358, 6.904, 19.654], [10.36, 0.106, 14.663], [6.739, 2.607, 15.724], [9.874, 6.874, 17.797], [6.694, 9.398, 18.119], [4.87, 5.326, 15.898], [2.629, 2.285, 13.611], [1.307, 3.16, 11.872], [5.825, 7.794, 11.958], [2.966, 8.008, 15.694], [10.219, 9.488, 18.083], [10.259, 1.279, 11.284], [3.322, 4.075, 15.973], [1.172, 5.812, 16.348], [6.414, 9.585, 14.49]]}, "structure_after_r2SCAN": {"cell_angstrom": [10.5, 10.5, 29.0], "elements": "O O Si O Si Si Si O O O O Si O O O O O O O Si O Si O Si O Si Si O O Si O Si O O O O O Si O O Si O Si Si O O Si O O O O Si Si O O O Si O Si O O O O O O O O Si O Si Si O Hf O O Hf O Hf O O Hf O Hf O O O O O Hf Hf O O Hf O O O O Hf O O Hf O O O O O O O Hf Hf O O O O Hf O Hf O Hf Hf O O Hf Hf Hf O O Hf O O Hf O Hf O O O O Hf O Hf O O O O Ba Ba O O O Li O Li Ba O Li Li O Ba", "tags": "01110001101101101001010101101101101111000100010111111011000110001001110122111111122221211221121121211211112212212122222112221121222221112211212111111111111111", "positions_angstrom": [[1.367, 3.552, 9.269], [0.279, 5.443, 10.628], [6.812, 4.95, 9.81], [3.225, 6.886, 17.602], [2.68, 0.043, 7.474], [1.785, 3.06, 7.773], [7.221, 2.867, 6.158], [3.947, 9.263, 13.5], [6.802, 9.612, 11.878], [1.906, 1.447, 7.706], [5.734, 0.991, 10.334], [3.497, 9.801, 12.107], [5.672, 4.278, 8.861], [3.657, 2.566, 14.88], [5.751, 7.317, 13.75], [3.459, 10.0, 8.82], [4.39, 5.161, 13.062], [0.466, 3.497, 6.848], [2.461, 7.602, 8.8], [0.084, 3.599, 13.214], [6.526, 1.433, 5.756], [10.269, 7.018, 15.782], [8.234, 2.994, 7.51], [7.054, 10.529, 10.613], [9.153, 5.465, 6.78], [5.432, 5.842, 14.166], [7.947, 2.552, 11.564], [6.089, 9.77, 6.99], [8.192, 1.239, 10.643], [5.187, 1.817, 11.582], [8.081, 5.749, 9.098], [0.506, 9.234, 11.24], [3.976, 0.912, 12.152], [5.876, 3.805, 6.371], [0.872, 2.642, 14.193], [0.433, 7.706, 11.82], [5.728, 5.706, 10.849], [1.525, 4.373, 10.655], [10.291, 7.312, 8.093], [7.688, 7.738, 7.568], [4.943, 3.433, 7.681], [4.745, 0.422, 15.913], [8.811, 6.591, 7.901], [9.366, 3.856, 6.628], [3.839, 0.305, 6.326], [4.028, 8.684, 10.951], [5.399, 0.698, 6.723], [2.975, 5.174, 10.775], [8.795, 6.172, 12.506], [6.867, 5.024, 14.037], [1.923, 9.882, 11.769], [10.378, 6.216, 12.016], [8.446, 5.428, 13.944], [5.242, 8.067, 8.78], [7.551, 3.842, 10.706], [9.428, 2.725, 12.181], [3.756, 8.474, 9.352], [8.5, 3.417, 5.238], [6.584, 8.789, 8.158], [4.575, 3.264, 11.263], [0.548, 5.268, 13.153], [1.533, 9.385, 7.177], [3.312, 3.668, 7.471], [7.314, 9.8, 9.207], [2.008, 0.431, 15.79], [0.505, 9.265, 9.57], [5.182, 1.82, 7.913], [3.373, 1.324, 15.836], [6.589, 2.158, 12.496], [4.418, 4.867, 11.47], [1.046, 8.33, 8.356], [9.918, 10.182, 11.845], [8.418, 9.941, 21.778], [4.92, 0.877, 23.305], [6.685, 6.866, 17.586], [1.382, 0.438, 17.93], [1.368, 9.676, 19.628], [4.962, 5.726, 17.839], [8.421, 9.677, 19.568], [4.957, 9.622, 19.666], [10.198, 3.036, 19.142], [10.165, 5.809, 21.497], [1.413, 4.69, 21.782], [3.168, 0.553, 21.494], [3.166, 5.8, 21.487], [10.247, 1.704, 17.57], [10.168, 0.558, 21.486], [6.738, 4.339, 17.585], [1.492, 5.628, 17.906], [6.667, 7.276, 22.879], [1.415, 0.875, 23.307], [8.845, 6.353, 15.228], [5.002, 0.371, 18.047], [1.413, 3.317, 23.256], [3.118, 4.375, 17.57], [10.13, 4.564, 17.797], [4.912, 3.319, 23.26], [8.353, 5.69, 18.044], [3.165, 3.275, 21.3], [9.16, 4.008, 14.149], [6.665, 3.031, 19.197], [8.414, 6.129, 23.313], [3.181, 9.637, 17.796], [1.48, 4.412, 19.626], [0.168, 8.323, 14.996], [1.504, 1.899, 19.351], [10.166, 8.532, 21.3], [6.666, 8.53, 21.296], [6.685, 8.269, 19.166], [10.167, 7.279, 22.884], [4.917, 6.127, 23.302], [4.938, 7.132, 19.366], [10.168, 3.282, 21.299], [8.34, 4.442, 19.655], [3.167, 7.274, 22.875], [3.167, 8.526, 21.291], [10.168, 2.025, 22.88], [6.668, 0.558, 21.488], [6.668, 2.023, 22.884], [3.198, 3.068, 19.176], [8.447, 1.954, 19.313], [8.418, 0.875, 23.306], [1.416, 9.94, 21.778], [3.167, 2.023, 22.884], [10.11, 8.388, 19.156], [4.917, 4.448, 19.529], [8.416, 8.571, 23.252], [3.164, 8.235, 19.205], [4.916, 8.568, 23.249], [8.419, 3.317, 23.254], [4.916, 4.686, 21.781], [6.668, 5.805, 21.49], [8.417, 4.692, 21.784], [3.28, 1.733, 17.473], [6.597, 1.653, 17.693], [8.436, 7.118, 19.465], [1.419, 8.569, 23.25], [4.918, 9.94, 21.778], [4.868, 1.883, 19.468], [8.45, 0.513, 17.766], [1.419, 6.128, 23.308], [8.199, 0.657, 15.798], [6.662, 3.278, 21.303], [1.31, 7.164, 19.217], [10.288, 0.35, 14.397], [6.588, 2.698, 15.351], [9.818, 7.144, 17.38], [6.638, 9.612, 17.647], [4.786, 5.535, 15.625], [2.512, 2.514, 13.314], [1.317, 3.315, 11.852], [5.781, 7.98, 11.954], [2.773, 8.234, 15.373], [10.224, 9.726, 17.631], [10.112, 1.303, 11.003], [3.217, 4.268, 15.569], [1.089, 6.058, 15.933], [6.546, 9.48, 14.605]]}, "run_times": ["melt and quench of 2 cells with the learned potential PET-MAD, 64 runs (158 atoms): 1,966 to 4,964 s each on 4 vCPUs (AMD EPYC, Intel Xeon).", "r²SCAN relaxation, 126 runs (158 atoms): 101 to 1,729 s each on 16 vCPUs (AMD EPYC, Intel Xeon).", "HSE06 single point, 4 runs (158 atoms): 410 to 620 s each on 16 vCPUs (AMD EPYC)."]}